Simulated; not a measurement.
{"formula": "Rb3Ac2BiS6", "space_group": "C2/m", "property": "point defect", "of": {"defect": "N on S's site", "site": ["S", "8j", 0.2295, 0.3391, 0.7059]}, "method": {"name": "HSE06 supercell at one k-point, with the atoms held where r²SCAN+rVV10 left them after a search in PBEsol, and corrected for its size", "program": "VASP 6.6.1, with our DFT code for the band gap and the permittivities, and pydefect 0.10.1 for the correction", "known_error": "Only two deep acceptors' levels were checked, which were 0.06 and 0.13 eV deeper than measured; it binds localised holes less deeply than our study in r²SCAN, by up to 2 eV in the widest gaps."}, "notes": ["Charges from +3 to −1 were calculated, in a supercell of 48 atoms whose images lie 11.8 Å apart. There, at one mean-value k-point, away from Γ, VASP relaxed 21 defect structures with PBEsol, and then, with r²SCAN+rVV10, the best at each charge that the defect held. A relaxation stops, often at its first step in the second functional, once it is predicted to gain under 4 meV more in the first or 8 meV in the second, and that gain is counted. One that runs out of steps may have up to 50 meV left. The size correction (after Kumagai and Oba) uses a static permittivity of 9 to 22 by axis. Of two sites it is on the one that is lowest at a charge of −1, by 0.01 eV in PBEsol. Its other charges were started only there, and on another site its levels may differ.", "In such a compound of Bi, HSE06's gap may be too wide as well as too narrow, and the levels' depths err with it.", "The remaining notes are on the crystal's structure and ground state.", "Without spin–orbit coupling, the gap in r²SCAN+rVV10 of a compound of Pb, Bi or Po can be far wider than the real one, as it is in PbTe and Bi₂Te₃.", "With spin–orbit coupling a gap in r²SCAN+rVV10 is usually too narrow, so it needn't be nearer the real one than the gap without."], "caution": "Some of these results are doubtful; see the notes after them.", "structure": {"cell": {"a": 7.508, "b": 13.004, "c": 8.04, "beta": 108.14}, "sites": [["Rb", "2a", 0, 0, 0], ["Rb", "4g", 0, 0.3337, 0], ["Bi", "2d", 0, 0.5, 0.5], ["Ac", "4h", 0, 0.1667, 0.5], ["S", "4i", 0.2467, 0, 0.7055], ["S", "8j", 0.2295, 0.3391, 0.7059]], "relaxed_in": "r²SCAN+rVV10", "starting_structure": "a calculated one from the Alexandria database"}, "values": {"host_band_gap_eV": 3.76, "stable_charges": null, "transition_levels": [{"charges": "+3/+2", "above_valence_band_eV": 0.59, "below_conduction_band_eV": 3.17}, {"charges": "+2/-1", "above_valence_band_eV": null, "below_conduction_band_eV": null}]}, "ground_state": {"method": "r²SCAN+rVV10", "program": "our DFT code", "energy_above_hull_meV_per_atom": 3, "magnetic_order": "none"}, "notes_on_the_results": {"notes": ["VASP then ran HSE06 on six of the defect's structures and on the perfect cell, with the atoms held. Those are the states that were stable in r²SCAN or might become so, and the hybrid hasn't tested any other charge. The valence-band top is the perfect cell's highest level, moved by r²SCAN's step from its k-point to the true top, and the gap of 3.8 eV is HSE06's by our DFT code. These values leave out spin–orbit coupling, which narrows the ground state's gap by 0.53 eV.", "The study in r²SCAN has these doubts. The closed shell at a charge of +1 came out unstable beside a stable open one, from whose structure it wasn't started. So a lower form or spin of it may have been missed, and its energy and levels aren't settled. By this method a hole also traps itself in the perfect crystal, by 0.32 eV, so no more than the rest of its depth binds it to the defect. The hybrid ran only on its structures, so a level beside a charge of +1 isn't settled here either.", "As the Fermi level rises through the gap, the defect's charge seems to go from +3 to +2, then −1. (+3/+2) lies 0.59 eV above the valence-band top and 3.17 eV below the conduction-band bottom. (+2/−1) isn't settled, and came out 1.00 eV above the valence-band top and 2.75 eV below the conduction-band bottom. It takes more than one electron at once (negative U), and there the charge +1 lies 0.21 eV higher and 0 lies 0.21 eV higher.", "Counting from the valence-band top, the study from r²SCAN+rVV10's energies, in the same gap, has (+3/+2) at 0.57 eV; (+2/0) at 0.85 eV; (0/−1) at 0.93 eV. That study's energy at a charge of 0 isn't plain r²SCAN's, whose self-interaction tends to spread a carrier. The trapped hole's energy is taken from its orbital, as calculated in the same structure without that carrier. Not all of that study's levels are settled.", "At a charge of −1, it has 1 Bi at 2.18 Å and 2 Ac at 2.51 Å, where S had 1 Bi at 2.88 Å, 2 Ac at 2.99 Å and 3 Rb at 3.33 to 3.43 Å (of which 3 Rb are now 3.68 to 3.81 Å away), and lies 0.6 Å off the site. At a charge of +2, with one unpaired electron and 67% of the atoms' spin on one N, it has 1 S at 1.69 Å, 1 Bi at 2.38 Å and 1 Ac at 2.58 Å, where S had 1 Bi at 2.88 Å, 2 Ac at 2.99 Å and 3 Rb at 3.33 to 3.43 Å (of which 3 Rb are now 4.60 to 5.90 Å away and 1 Ac is now 4.27 Å away), and lies 2.7 Å off the site. At a charge of +3, with two unpaired electrons and 85% of the atoms' spin on one N and one S, it has 1 S at 1.61 Å, 1 Bi at 2.57 Å and 1 Ac at 2.66 Å, where S had 1 Bi at 2.88 Å, 2 Ac at 2.99 Å and 3 Rb at 3.33 to 3.43 Å (of which 3 Rb are now 4.74 to 5.97 Å away and 1 Ac is now 4.24 Å away), and lies 2.8 Å off the site.", "At a charge of +3, HSE06 leaves a force of 1.2 eV/Å, net of any in the perfect cell, on an atom, so that state might gain up to some tenths of an eV by relaxing. With self-interaction taken out, the study in r²SCAN traps a hole 0.93 eV from the valence-band top, at a charge of 0. Methods can differ by half an eV or more on such a carrier, even on one structure.", "Each charge's spin was chosen at a k-point that splits degenerate levels, and in PBEsol unless another came close there, so a higher one may be the true one. At a charge of +2 and +3 it has moved so far that it is really an interstitial beside a vacancy. Only the nearest neighbours are listed, so longer bonds may be left out."]}, "run_times": {"this_property": ["Our DFT code, r²SCAN single point, 2 runs (12 atoms): 9 s (3×3×3 k-mesh) and 23 s (5×5×5 k-mesh) on 4 vCPUs (AMD EPYC).", "Our DFT code, r²SCAN single point with band energies, 3 runs (12 atoms, 3×3×3 k-mesh): from 13 s (bands at 75 k-points) to 14 s (bands at 78 k-points) on 16 vCPUs (AMD EPYC), summing to 40 s.", "Our DFT code, r²SCAN single point with band energies (12 atoms, 63 k-points, bands at 4 k-points): 28 s on 4 vCPUs (AMD EPYC).", "Our DFT code, HSE06 single point with band energies (12 atoms, 18 k-points, bands at 6 k-points): 3.9 min on 16 vCPUs (AMD EPYC).", "Our DFT code, r²SCAN DFPT Γ-point phonons, permittivity and Born charges with their ground state (12 atoms, 3×3×3 k-mesh, 4×4×4 k-mesh for the field's response in a reduced basis, 384-point k-mesh for the sum of the electric susceptibility): 3.8 min on 16 vCPUs (AMD EPYC).", "pydefect, finite-size charge corrections, 33 runs: 1 to 3 s each on 4 vCPUs (AMD EPYC), summing to 67 s.", "Its runs, timed or not, include those on the perfect crystal, and the semilocal search for the defect's structures."]}}